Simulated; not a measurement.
{"formula": "MgMn2I6", "space_group": "C2/m", "property": "orbital make-up of the electronic states", "method": {"name": "r²SCAN+U+rVV10 (U = 1.7 eV on Mn), with Löwdin's projections of the states", "program": "our DFT code", "known_error": "In our tests on eleven compounds of Cr to Ni, VASP's U, which acts on other orbitals than our DFT code's, gave the d states 1 to 9 points more of the valence edge, in one made the lowest empty state another band's, and moved the d states' centre up by up to 0.4 eV and the anion's p down by up to 0.6 in the five where those were compared, while another choice of orbitals often changes a share by 10 to 60% of itself."}, "notes": ["Our DFT code projects the states on free atoms' orbitals, made orthogonal by Löwdin's method, and our own script averages over energy, so counts and shares are approximate.", "A shell's centre is the mean energy of the middle 80% of its filled states, over all its element's atoms, and its marks are the means around their 10% and 90% points. Its count includes its share of the bonds, so a formally empty shell has one too.", "Energies are from the valence-band top, and states are counted down to −12 eV, or −17 for I 5p. A shell may have gaps between its marks, so its centre is a mean and needn't be a level. Weight in a distant band can pull a mark far out, and the centre too.", "The U lowers the filled states of the shell that it acts on and raises the empty ones, so these figures depend on its size.", "The shares of the highest filled and the lowest empty state are means over any states that are degenerate with them. Those within 0.3 eV can differ, since a flatter band nearby can outweigh that state.", "The rest of the states lies in shells that aren't named, such as most elements' outer s, or in no orbital, as between the atoms. Most metals' empty p shells aren't projected on, so their neighbours' counts and shares take in part of that weight.", "These states are calculated without spin–orbit coupling, which would split I 5p.", "The remaining notes are on the crystal's structure and ground state.", "In our tests on five chlorides and bromides, the gap in r²SCAN with a U was up to 1.5 eV too narrow.", "With spin–orbit coupling a gap in r²SCAN+U+rVV10 is usually too narrow, so it needn't be nearer the real one than the gap without.", "r²SCAN+U+rVV10 can choose the wrong magnetic order, or give one to a crystal that really has none."], "caution": "The crystal's structure or ground state is in some doubt; see the notes after the results.", "structure": {"cell": {"a": 18.236, "b": 4.148, "c": 8.384, "beta": 104.14}, "sites": [["Mg", "2a", 0, 0, 0], ["Mn", "4i", 0.3334, 0, 0.6667], ["I", "4i", 0.1652, 0, 0.0878], ["I", "4i", 0.1684, 0, 0.5789], ["I", "4i", 0.4984, 0, 0.7541]], "relaxed_in": "r²SCAN+U+rVV10 (U = 1.7 eV on Mn)", "starting_structure": "a calculated one from the Alexandria database"}, "values": {"filled_shells": {"Mn 3d": {"electrons_per_atom": 5.2, "centre_eV": -3.87, "lower_mark_eV": -4.4, "upper_mark_eV": -1.9}, "I 5p": {"electrons_per_atom": 5.6, "centre_eV": -1.95, "lower_mark_eV": -3.7, "upper_mark_eV": -0.6}}, "shares_within_0.3_eV_of_the_valence_band_top_percent": {"I 5p": 88, "Mn 3d": 11, "the rest": 1}, "shares_within_0.3_eV_of_the_conduction_band_bottom_percent": {"Mn 3d": 81, "I 5p": 2, "the rest": 17}, "shares_of_the_highest_filled_state_percent": {"I 5p": 89, "Mn 3d": 11}, "shares_of_the_lowest_empty_state_percent": {"Mn 3d": 81, "I 5p": 1, "the rest": 18}}, "ground_state": {"method": "r²SCAN+U+rVV10", "program": "our DFT code", "energy_above_hull_meV_per_atom": 0, "magnetic_order": "antiferromagnetic"}, "notes_on_the_results": {"notes": ["The remaining notes are on the crystal's structure and ground state.", "The ground state's band edges weren't searched for again with spin–orbit coupling, so its gap with that may be too wide."]}, "run_times": {"this_property": ["Our DFT code, r²SCAN+U+rVV10 single point with density of states (18 atoms, 108 k-points, 784-point k-mesh for the density of states, spin-polarised): 2.7 min on 16 vCPUs (AMD EPYC)."]}}